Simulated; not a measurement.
{"formula": "Cu4TeSe3", "space_group": "Pmn2_1", "property": "orbital make-up of the electronic states", "method": {"name": "r²SCAN, with Löwdin's projections of the states", "program": "our DFT code", "known_error": "In our tests on 61 crystals, our DFT code and VASP agreed within 0.05 eV on a centre and 1 point on a share nine times in ten, but another choice of orbitals often changes a share by 10 to 60% of itself, and typically moves a centre by 0.1 eV, or by 0.3 for an early metal's d and 0.7 for a metal's p."}, "notes": ["Our DFT code projects the states on free atoms' orbitals, made orthogonal by Löwdin's method, and our own script averages over energy, so counts and shares are approximate.", "A shell's centre is the mean energy of the middle 80% of its filled states, over all its element's atoms, and its marks are the means around their 10% and 90% points. Its count includes its share of the bonds, so a formally empty shell has one too.", "Energies are from the Fermi level, and states are counted down to −12 eV, or −17 for Te 5s, Te 5p and Se 4p. A shell may have gaps between its marks, so its centre is a mean and needn't be a level. Weight in a distant band can pull a mark far out, and the centre too.", "Densities of states are of both spins, and are converged to about 5%, except beside narrow peaks and in dips. Those at the Fermi level are averaged over about 0.1 eV, so beside a steep edge they take in its tail.", "The rest of the states lies in shells that aren't named, such as most elements' outer s, or in no orbital, as between the atoms. Most metals' empty p shells aren't projected on, so their neighbours' counts and shares take in part of that weight.", "These states are calculated without spin–orbit coupling, which would split Se 4p and Te 5p."], "structure": {"cell": {"a": 7.696, "b": 6.584, "c": 6.69}, "sites": [["Cu", "2a", 0, 0.1654, 0], ["Cu", "2a", 0, 0.8101, 0.4765], ["Cu", "4b", 0.2359, 0.6565, 0.9767], ["Te", "2a", 0, 0.1644, 0.6237], ["Se", "2a", 0, 0.8294, 0.1259], ["Se", "4b", 0.2497, 0.3313, 0.1252]], "relaxed_in": "r²SCAN", "starting_structure": "a calculated one from the Alexandria database"}, "values": {"filled_shells": {"Cu 3d": {"electrons_per_atom": 9.6, "centre_eV": -2.64, "lower_mark_eV": -4.0, "upper_mark_eV": -1.2}, "Te 5s": {"electrons_per_atom": 1.8, "centre_eV": -11.36, "lower_mark_eV": -11.4, "upper_mark_eV": -7.7}, "Te 5p": {"electrons_per_atom": 4.4, "centre_eV": -2.79, "lower_mark_eV": -5.0, "upper_mark_eV": -0.3}, "Se 4p": {"electrons_per_atom": 4.8, "centre_eV": -3.2, "lower_mark_eV": -5.1, "upper_mark_eV": -0.5}}, "states_at_the_fermi_level_per_eV_per_atom": 0.7, "mean_states_per_eV_per_atom_in_ranges_from_the_fermi_level": {"−1.5 to 0 eV": 0.93, "−0.3 to 0 eV": 0.78, "0 to 0.3 eV": 0.63, "0 to 1.5 eV": 0.33}, "shares_at_the_fermi_level_percent": {"Se 4p": 42, "Cu 3d": 32, "Te 5p": 20, "the rest": 5}, "states_at_the_fermi_level_per_eV_per_atom_of_its_element": {"Cu 3d": 0.46, "Te 5s": 0.012, "Te 5p": 1.14, "Se 4p": 0.79}}, "ground_state": {"method": "r²SCAN", "program": "our DFT code", "energy_above_hull_meV_per_atom": 34, "magnetic_order": "none"}, "notes_on_the_results": {"notes": ["Within 1.5 eV of the Fermi level the density of states, per eV and atom and averaged over about 0.1 eV, is highest (1.08) at −0.55 eV. It stays above half of that from −2.83 to +0.42 eV, which reaches beyond those 1.5 eV. Within 1.5 eV of the Fermi level it is lowest (0.004) at the upper end of that range."]}, "run_times": {"this_property": ["Our DFT code, r²SCAN single point with density of states (16 atoms, 180 k-points, 900-point k-mesh for the density of states): 69 s on 16 vCPUs (AMD EPYC)."]}}